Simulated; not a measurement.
{"formula": "Ca5Ni17Ge8", "space_group": "Amm2", "property": "plasma frequency and Fermi velocity", "method": {"name": "r²SCAN", "program": "The DFT code and BoltzTraP2 26.3.1", "known_error": "In our tests on 28 metals, its plasma frequencies missed the measured ones by 13% in the median and were mostly too high, most of all in the magnets Fe and FeSn, at 1.7 and 2.6 times the measured."}, "notes": ["BoltzTraP2 interpolated the bands from 603 irreducible k-points. The sums over the Fermi surface are at 300 K, without spin–orbit coupling. The plasma frequency is Drude's, unscreened. All electrons are taken to have one mean free path λ, which isn't calculated. Correlations that make electrons heavier are left out."], "values": {"plasma_frequency_eV": 2.44, "rms_fermi_velocity_1e5_m_per_s": 2.48, "resistivity_times_mean_free_path_1e-16_ohm_m2": 22.5, "lowest_plasma_frequency_eV": 1.5, "highest_plasma_frequency_eV": 3.23, "resistivity_times_mean_free_path_along_best_axis_1e-16_ohm_m2": 12.9, "resistivity_times_mean_free_path_along_worst_axis_1e-16_ohm_m2": 52.9}, "structure": {"cell": {"a": 3.987, "b": 25.004, "c": 8.922}, "sites": [["Ca", "2a", 0, 0, 0], ["Ca", "4d", 0, 0.1946, 0.2344], ["Ca", "4e", 0.5, 0.105, 0.5056], ["Ni", "2b", 0.5, 0, 0.2901], ["Ni", "4d", 0, 0.0486, 0.6963], ["Ni", "4d", 0, 0.0631, 0.2687], ["Ni", "4d", 0, 0.1118, 0.0187], ["Ni", "4d", 0, 0.2015, 0.576], ["Ni", "4d", 0, 0.2137, 0.9181], ["Ni", "4e", 0.5, 0.0848, 0.8533], ["Ni", "4e", 0.5, 0.1658, 0.0037], ["Ni", "4e", 0.5, 0.1983, 0.747], ["Ge", "2a", 0, 0, 0.4594], ["Ge", "2b", 0.5, 0, 0.738], ["Ge", "4d", 0, 0.1378, 0.7643], ["Ge", "4e", 0.5, 0.085, 0.1459], ["Ge", "4e", 0.5, 0.2402, 0.499]], "relaxed_in": "r²SCAN", "starting_structure": "a calculated one from the Materials Project"}, "ground_state": {"method": "r²SCAN", "program": "dft", "energy_above_hull_meV_per_atom": 0, "magnetic_order": "none"}, "notes_on_the_results": {"notes": ["The plasma frequency is 3.23 eV along a, 2.27 along b and 1.50 along c, with a root mean square of 2.44. On their own k-mesh, these sums have 0.55 states per eV and atom at the Fermi level.", "The resistivity times λ is 12.9 × 10⁻¹⁶ Ω m² along a, 27.1 along b and 52.9 along c, with a harmonic mean of 22.5."]}, "run_times": {"this_property": ["r²SCAN single point with band energies, 8 runs (30 atoms, 120 k-points): from 51 s (bands at 44 k-points) to 4.0 min (bands at 320 k-points) on 16 vCPUs (AMD EPYC), summing to 22 min.", "BoltzTraP2, band interpolation and Boltzmann transport, 4 runs (30 atoms, 15 bands): from 4 s (230 irreducible k-points) to 9 s (603 irreducible k-points) on 4 vCPUs (Intel Xeon), summing to 23 s.", "Together these used 5.8 vCPU-hours."]}}